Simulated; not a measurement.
{"material": "amorphous Si₈₃Zr₁₇ oxynitride with 75% N", "family": "silicate glasses and oxynitrides", "design": {"base": "Si", "second": "Zr", "second_percent": 17, "third": null, "third_percent": 0, "fourth": null, "fourth_percent": 0, "nitrogen": 75}, "nominal_atomic_percent": {"N": 44.44, "O": 14.81, "Si": 33.81, "Zr": 6.93}, "method": "One cell of this glass, which learned potentials quenched from the melt and DFT then relaxed. One cell's values scatter about the glass's. Springs kept the hot anions from pairing. So fast a quench leaves more disorder than a real glass has, and the composition may really crystallise or unmix. VASP then calculated the cells in r²SCAN+rVV10 at one k-point, without spin. A cell counts as relaxed if no force is over 0.15 eV/Å. A learned potential proposes how the ions follow a strain or a field, and directions in which it slides are pinned. That can leave one cell's modulus a fifth too high. The moduli are Voigt's averages, an upper bound. Neighbours are counted within 1.32 times the cation's usual distance to its three nearest anions, and their means are over the cations. The mean bond length averages each kind of bond's median. The formation energy is from the elements' crystals and molecules, whose runs had their own cutoff and k-meshes, with no correction. The electrons' responses are plain r²SCAN's. The spectrum is of independent electrons on a finer mesh, with the empty bands raised by HSE06's shift. Tauc's line is fitted where α is 30,000 to 200,000 per cm, and no gap is given where it ends well below the cells' lowest transitions. The index is at 633 nm, from ε∞ in a finite field, with that spectrum's dispersion.", "check_against_measurements": {"summary": "Against measurements on dense films and bulk glasses of oxides and oxynitrides, this method's mean error, and its root-mean-square error in a change, were: density 1% low and 5% (45 cases); Young's modulus 18% low and 21% (29 cases); index 1% high and 3% (34 cases); dielectric constant κ 3% low and 37% (76 cases); Tauc gap 13% low and 23% (31 cases, and 1 with no value). Over amorphous materials of all sorts, they were 1% high and 2% for 50 bond lengths, and 1% high and 13% for 53 coordination numbers. No formation energy or thermal conductivity was compared.", "properties": {"density": {"bar": "met", "least_change_taken_as_resolved": "12%"}, "Young's modulus": {"bar": "missed, with an error in a change of 21% (23% among films), against a bar of 11% and 64% for predicting no change", "least_change_taken_as_resolved": "26%"}, "refractive index": {"bar": "missed, with an error in a change of 4.1% among films, against a bar of 3.5% and 19% for predicting no change", "least_change_taken_as_resolved": "7%"}, "dielectric constant κ": {"bar": "missed, with an error in a change of 37% (45% among films), against a bar of 15% and 90% for predicting no change", "least_change_taken_as_resolved": "45%"}, "Tauc gap": {"bar": "missed, with an error in a change of 23%, against a bar of 9% and 39% for predicting no change", "least_change_taken_as_resolved": "26%"}, "mean bond length": {"bar": "missed, with an error in a change of 2.7% among films, against a bar of 2% and 22% for predicting no change", "least_change_taken_as_resolved": "4%"}, "mean coordination number": {"bar": "missed, with an error in a change of 13% (15% among films), against a bar of 10% and 69% for predicting no change", "least_change_taken_as_resolved": "17%"}}}, "atoms_in_the_cell": {"N": 46, "O": 15, "Si": 35, "Zr": 7}, "density_g_per_cm3": 3.284, "youngs_modulus_gpa": 167.019, "mean_coordination": 4.19, "mean_bond_length_angstrom": 1.813, "formation_energy_ev_per_atom": -1.571, "static_dielectric_constant": 9.751, "refractive_index": 2.034, "tauc_gap_ev": 3.512, "bulk_modulus_gpa": 133.862, "shear_modulus_gpa": 64.633, "electronic_dielectric_constant": 3.979, "hse06_gap_between_levels_at_gamma_ev": 3.073, "failures": [], "structure_from_the_learned_potential": {"cubic_cell_side_angstrom": 10.83, "positions_angstrom": {"N": [[2.83, 5.742, 2.487], [9.738, 6.102, 6.582], [2.569, 0.095, 3.767], [8.694, 9.75, 0.084], [0.241, 2.378, 7.181], [7.017, 8.361, 6.396], [10.239, 8.054, 1.711], [1.648, 7.076, 0.324], [5.986, 7.78, 9.05], [1.972, 6.478, 6.241], [6.253, 7.324, 3.827], [0.413, 6.005, 8.652], [8.394, 5.074, 4.07], [7.28, 2.38, 8.752], [9.12, 2.613, 5.192], [5.614, 4.427, 9.858], [3.787, 0.982, 0.191], [4.286, 5.512, 7.719], [8.581, 1.435, 0.529], [6.218, 5.712, 5.723], [4.558, 7.252, 0.426], [5.327, 3.152, 6.567], [0.824, 10.736, 6.053], [1.823, 0.776, 8.672], [7.909, 9.492, 2.451], [2.973, 7.529, 8.702], [7.971, 10.714, 5.031], [2.993, 3.227, 8.561], [2.871, 5.211, 10.223], [0.277, 4.396, 5.057], [4.711, 1.109, 8.225], [9.733, 3.092, 2.382], [9.758, 8.808, 4.566], [5.533, 10.643, 2.253], [3.009, 1.609, 6.057], [1.303, 8.574, 4.057], [0.274, 8.411, 7.124], [8.844, 7.907, 8.632], [7.981, 5.319, 8.934], [9.953, 10.706, 8.34], [7.222, 2.405, 3.748], [10.549, 3.146, 10.345], [1.732, 9.616, 1.368], [3.674, 4.427, 5.201], [9.746, 0.315, 2.804], [0.747, 1.968, 4.295]], "O": [[6.118, 0.443, 10.493], [0.319, 8.943, 9.945], [4.366, 7.659, 6.121], [5.366, 10.215, 5.682], [7.166, 10.097, 8.013], [0.992, 1.574, 1.544], [10.684, 6.417, 3.881], [3.892, 8.87, 3.114], [7.451, 7.345, 1.062], [6.885, 1.214, 6.493], [5.573, 2.483, 1.554], [4.636, 2.218, 3.978], [4.143, 9.624, 9.649], [5.927, 4.616, 3.095], [7.976, 3.931, 0.254]], "Si": [[9.307, 2.989, 0.66], [10.765, 2.847, 5.571], [3.052, 6.214, 0.923], [4.364, 8.03, 9.65], [7.815, 1.566, 5.141], [10.67, 7.95, 3.39], [0.377, 9.174, 5.556], [10.794, 1.732, 2.788], [0.75, 8.432, 0.629], [8.639, 8.479, 1.217], [10.249, 9.02, 8.534], [8.705, 0.041, 1.434], [9.831, 5.494, 4.978], [6.034, 2.062, 7.644], [0.52, 6.705, 7.033], [3.084, 1.689, 7.873], [5.826, 2.999, 3.05], [4.029, 2.823, 5.444], [1.791, 0.875, 5.029], [9.196, 6.213, 8.229], [7.244, 3.855, 9.565], [8.865, 10.011, 3.813], [8.665, 3.4, 3.689], [4.664, 0.302, 9.69], [7.249, 8.395, 8.09], [4.946, 4.801, 6.348], [1.857, 6.496, 9.594], [5.893, 7.406, 5.563], [6.76, 5.653, 4.086], [4.012, 4.493, 9.133], [5.279, 0.962, 1.067], [0.441, 0.708, 7.598], [3.361, 6.849, 7.152], [6.891, 10.118, 6.255], [2.319, 9.438, 2.988]], "Zr": [[0.849, 3.63, 8.862], [6.526, 6.288, 10.341], [2.066, 5.441, 4.289], [5.722, 8.452, 2.164], [1.824, 0.536, 0.107], [4.556, 0.005, 4.015], [8.286, 0.539, 9.503]]}}, "structure_relaxed_by_dft": {"cubic_cell_side_angstrom": 10.82, "positions_angstrom": {"N": [[2.848, 5.759, 2.503], [9.728, 6.095, 6.584], [2.578, 0.079, 3.767], [8.693, 9.75, 0.087], [0.245, 2.373, 7.175], [7.01, 8.365, 6.402], [10.24, 8.049, 1.712], [1.642, 7.057, 0.334], [5.973, 7.769, 9.043], [1.965, 6.477, 6.235], [6.249, 7.33, 3.826], [0.396, 5.997, 8.652], [8.379, 5.07, 4.069], [7.277, 2.387, 8.742], [9.116, 2.6, 5.176], [5.601, 4.428, 9.845], [3.786, 0.971, 0.192], [4.265, 5.51, 7.704], [8.563, 1.441, 0.542], [6.202, 5.712, 5.71], [4.552, 7.226, 0.411], [5.312, 3.153, 6.561], [0.83, 10.726, 6.045], [1.832, 0.757, 8.661], [7.915, 9.468, 2.459], [2.951, 7.528, 8.691], [7.964, 10.704, 5.033], [2.974, 3.217, 8.561], [2.864, 5.209, 10.206], [0.269, 4.391, 5.058], [4.712, 1.105, 8.22], [9.73, 3.094, 2.369], [9.761, 8.799, 4.568], [5.548, 10.64, 2.253], [3.014, 1.598, 6.051], [1.318, 8.549, 4.054], [0.271, 8.408, 7.123], [8.834, 7.905, 8.629], [7.966, 5.317, 8.923], [9.947, 10.703, 8.334], [7.205, 2.416, 3.744], [10.519, 3.123, 10.298], [1.745, 9.601, 1.367], [3.657, 4.423, 5.183], [9.728, 0.329, 2.818], [0.766, 1.978, 4.282]], "O": [[6.121, 0.434, 10.483], [0.319, 8.92, 9.935], [4.357, 7.663, 6.111], [5.354, 10.215, 5.702], [7.168, 10.098, 8.026], [0.995, 1.547, 1.54], [10.669, 6.408, 3.884], [3.913, 8.861, 3.096], [7.459, 7.333, 1.052], [6.881, 1.215, 6.492], [5.567, 2.487, 1.535], [4.628, 2.218, 3.964], [4.14, 9.609, 9.646], [5.918, 4.62, 3.076], [7.967, 3.939, 0.261]], "Si": [[9.295, 2.992, 0.655], [10.756, 2.836, 5.562], [3.05, 6.199, 0.921], [4.351, 8.013, 9.639], [7.803, 1.567, 5.13], [10.668, 7.941, 3.388], [0.386, 9.165, 5.553], [10.788, 1.732, 2.785], [0.758, 8.421, 0.634], [8.64, 8.477, 1.214], [10.236, 9.02, 8.528], [8.693, 0.044, 1.445], [9.812, 5.49, 4.981], [6.025, 2.069, 7.64], [0.519, 6.702, 7.031], [3.082, 1.677, 7.866], [5.811, 3.002, 3.035], [4.021, 2.82, 5.434], [1.796, 0.87, 5.016], [9.185, 6.212, 8.233], [7.233, 3.855, 9.564], [8.863, 9.999, 3.818], [8.657, 3.4, 3.677], [4.665, 0.294, 9.68], [7.236, 8.391, 8.094], [4.932, 4.8, 6.336], [1.842, 6.495, 9.589], [5.888, 7.409, 5.561], [6.744, 5.653, 4.076], [4.005, 4.486, 9.117], [5.28, 0.955, 1.07], [0.452, 0.698, 7.595], [3.352, 6.855, 7.146], [6.886, 10.123, 6.267], [2.335, 9.418, 2.984]], "Zr": [[0.844, 3.638, 8.833], [6.518, 6.284, 10.334], [2.046, 5.444, 4.293], [5.735, 8.449, 2.16], [1.829, 0.519, 0.1], [4.561, 0.001, 4.024], [8.285, 0.56, 9.503]]}}, "run_times": ["melt and quench on the learned potential PET-MAD-S 1.6 (with VASP's single points, to correct its pressure), 6 runs (96 to 103 atoms): 3,158 to 8,153 s each on 4 vCPUs (AMD EPYC, Intel Xeon).", "r²SCAN+rVV10 relaxation in VASP, 6 runs (96 to 103 atoms): 211 to 403 s each on 16 vCPUs (AMD EPYC, Intel Xeon).", "r²SCAN response to a field in VASP, 4 runs (96 to 103 atoms): 657 to 2,074 s each on 16 vCPUs (AMD EPYC, Intel Xeon).", "r²SCAN+rVV10 force constants in VASP, 4 runs (96 to 103 atoms): 330 to 639 s each on 16 vCPUs (AMD EPYC, Intel Xeon).", "r²SCAN+rVV10 elastic constants in VASP, 6 runs (96 to 103 atoms): 476 to 1,659 s each on 16 vCPUs (AMD EPYC, Intel Xeon).", "HSE06 levels in VASP, 4 runs (96 to 103 atoms): 108 to 629 s each on 16 vCPUs (AMD EPYC, Intel Xeon).", "r²SCAN optical spectrum in VASP, 4 runs (96 to 103 atoms): 365 to 570 s each on 16 vCPUs (AMD EPYC, Intel Xeon)."]}